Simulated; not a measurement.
{"formula": "Nb2Cr3Ir", "space_group": "P6_3/mmc", "property": "Bader charges", "method": {"name": "r²SCAN, with Bader's analysis of the density", "program": "our DFT code", "known_error": "In our tests on over 100 crystals, our DFT code's and VASP's mean charges of an element differed by 0.01 e in the median, and by about 0.3 e at most, in perchlorates, where our DFT code's match a calculation with all the electrons."}, "notes": ["A Bader charge is not an oxidation state: in a salt it's usually smaller, and in an alloy it also counts how the atoms share the space.", "Our own script averages the atoms' charges, and gives any maximum of the density on a bond between two like atoms of a non-metal or metalloid to those atoms.", "Electrons between the atoms, as in an electride, count as an atom's unless the density has a maximum there.", "The values leave out spin–orbit coupling.", "The remaining notes are on the crystal's structure and ground state.", "r²SCAN puts the magnetic metals Cr, Fe and Co too low in energy beside many of their compounds, so one that has been made can seem unstable, most of all where that element is among its competing phases.", "A non-collinear magnetic order, of which none was calculated, may be lower.", "r²SCAN can give a metal moments that are too large, or that the real one lacks, and can choose the wrong order."], "caution": "The crystal's structure or ground state is in some doubt; see the notes after the results.", "values": {"mean_charges_e": {"Nb": 0.93, "Cr": 0.08, "Ir": -2.1}, "mean_basin_volumes_Å3": {"Nb": 14.8, "Cr": 12.2, "Ir": 21.5}}, "structure": {"cell": {"a": 4.94, "c": 8.312}, "sites": [["Nb", "4f", "1/3", "2/3", 0.0675], ["Cr", "6h", 0.8253, 0.6506, 0.25], ["Ir", "2a", 0, 0, 0]], "relaxed_in": "r²SCAN", "starting_structure": "a calculated one from the Alexandria database"}, "ground_state": {"method": "r²SCAN", "program": "our DFT code", "energy_above_hull_meV_per_atom": 155, "magnetic_order": "antiferromagnetic"}, "notes_on_the_results": {"notes": ["The remaining notes are on the crystal's structure and ground state.", "In its magnetic order, a distortion strains the crystal by up to 2.2% and shifts atoms by up to 0.05 Å, which is averaged out in the structure that is given."]}, "run_times": {"this_property": ["Our DFT code, r²SCAN single point with Bader charges (12 atoms, 600 k-points, spin-polarised): 2.6 min on 16 vCPUs (AMD EPYC)."]}}